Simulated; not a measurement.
{"formula": "PbSe", "space_group": "Cmcm", "property": "refractive index and optical absorption", "method": {"name": "r²SCAN with spin–orbit coupling, by independent particles, with the shift that would give HSE06's gap without the coupling, and without excitons, local fields or phonons", "program": "dft", "known_error": "In our tests it missed 15 measured gaps of compounds of Tl, Pb or Bi by 0.4 eV on average, mostly too low, and eight refractive indices were 4% too high."}, "notes": ["Each transition is smeared by 0.1 eV, which limits how well an onset is placed.", "Local fields would lower the index and the absorption most for light polarised perpendicular to its layers. In our tests on four layered semiconductors, that index less the one within the layers was 0.2 to 0.6 too high, so a large birefringence may be half the real one, and a small one many times too small or of the wrong sign.", "The remaining notes are on the crystal's structure and ground state.", "A real form can lie above another if it is made at high pressure or temperature. DFT can also misrank two forms, as r²SCAN puts rutile above anatase, and hcp Co above bcc.", "Without spin–orbit coupling, the gap in r²SCAN+rVV10 of a compound of Pb, Bi or Po can be far wider than the real one, as it is in PbTe and Bi₂Te₃.", "With spin–orbit coupling a gap in r²SCAN+rVV10 is usually too narrow, so it needn't be nearer the real one than the gap without."], "caution": "Some of these results are doubtful; see the notes after them.", "values": {"refractive_index_at_long_wavelengths": 4.2, "electronic_permittivity": 17.6, "refractive_index_at_589_nm": 4.59, "refractive_index_at_589_nm_by_polarisation": {"along a": 4.79, "along b": 4.23, "along c": 4.86}, "birefringence_at_long_wavelengths": 0.966, "birefringence_at_589_nm": 0.625, "abbe_number": null, "onset_of_direct_absorption_at_1_per_μm_eV": 0.91, "onset_above_band_gap_eV": 0.06, "onset_of_direct_absorption_at_10_per_μm_eV": 1.37, "direct_absorption_at_589_nm_per_μm": 37, "efficiency_of_an_ideal_solar_cell_0.5_μm_thick_by_direct_absorption_percent": 26.1}, "measured": ["Measured on PbSe (Fm-3m): electronic permittivity 22.9 (298 K).", "Measured on PbSe (Fm-3m): electronic permittivity 22.9 (low temperature).", "Measured on PbSe (cubic, Fm-3m): electronic permittivity 24.", "Measured on PbSe (Fm-3m): refractive index 4.69 (extrapolated to infinite wavelength).", "Measured on PbSe (NaCl-type, Fm-3m): refractive index 4.54 (at 6000 nm).", "Measured on PbSe (Fm-3m): refractive index 4.59 (at 3000 nm, 298 K, reflection coefficient).", "Measured on PbSe (Fm-3m): refractive index 4.65 (at 1240 nm).", "Measured on PbSe (Fm-3m): refractive index 4.7.", "Measured on PbSe (Fm-3m): refractive index 4.59 (298 K, wavelengths above 3 um)."], "structure": {"cell": {"a": 4.276, "b": 11.997, "c": 4.432}, "sites": [["Pb", "4c", 0, 0.1284, 0.25], ["Se", "4c", 0, 0.3624, 0.25]], "relaxed_in": "r²SCAN+rVV10", "starting_structure": "a calculated one from the Materials Project"}, "ground_state": {"method": "r²SCAN+rVV10", "program": "dft", "energy_above_hull_meV_per_atom": 35, "magnetic_order": "none"}, "notes_on_the_results": {"notes": ["Every transition is moved up by 0.13 eV, which without the coupling would make the least direct gap 1.33 eV, as in HSE06. The coupling narrows r²SCAN's least direct gap by 0.46 eV, to 0.74 eV, which the shift makes 0.87 eV. It narrows r²SCAN's band gap by 0.48 eV, and the same change turns the 1.33 eV in HSE06 into 0.85 eV.", "Some polarisation reaches 1 per μm at 0.87 eV, and at 1.23 eV all of them do, a spread of 0.36 eV. By axis, it is first reached at 0.90 eV along a, 1.23 eV along b and 0.87 eV along c.", "Up to 8 eV, the mean ε₂, smoothed, has a peak of 30 at 2.6 eV.", "Light of 589 nm lies above the direct gap, so the index there is the real part of a complex one, which we haven't tested and which can change fast with the wavelength. The mean index rises by 0.1157 from 656 to 486 nm, for an Abbe number of 31.1, which doesn't count, since the crystal absorbs at or near those wavelengths.", "Sunlight (AM1.5G) offers 52.3 mA/cm² above the band gap of 0.85 eV, of which a film 500 nm thick on a mirror, with no reflection at its front, absorbs 50.2. With only the radiative loss of a perfect absorber with that gap, a film's efficiency would be 26.1%.", "Without the coupling, by the same functional and shift, absorption would reach 1 per μm at 1.34 eV, which is 0.01 eV above its band gap of 1.33 eV; the spread between polarisations would be 0.46 eV; at 589 nm the absorption would be 19 per μm and the index 4.95; a film's efficiency would be 30.9%.", "The remaining notes are on the crystal's structure and ground state.", "The crystal lies 35 meV per atom above another structure of this formula, a measured one (COD 9011360) in space group Fm-3m."]}, "run_times": {"this_property": ["r²SCAN single point, 2 runs (4 atoms): 3 s (72 k-points) and 6 s (420 k-points) on 4 vCPUs.", "r²SCAN single point with band energies, 2 runs (4 atoms, 72 k-points): 6 s (bands at 40 k-points) and 7 s (bands at 104 k-points) on 4 vCPUs.", "HSE06 single point with band energies (4 atoms, 144 k-points, bands at 8 k-points): 2.2 min on 16 vCPUs (Intel Xeon).", "r²SCAN+SOC single point with band energies (4 atoms, 72 k-points, with a search for the band edges): 33 s on 16 vCPUs (AMD EPYC).", "r²SCAN+SOC single point with independent-particle optics (4 atoms, 540 k-points, 4,320-point k-mesh for the optics, 42 empty bands): 4.4 min on 16 vCPUs (AMD EPYC).", "r²SCAN single point with independent-particle optics (4 atoms, 540 k-points, 4,320-point k-mesh for the optics, 21 empty bands): 27 s on 16 vCPUs (AMD EPYC).", "r²SCAN single point with independent-particle optics (4 atoms, 160 k-points, 21 empty bands): 3.6 min on 4 vCPUs (Intel Xeon).", "Together these used 2.3 vCPU-hours."]}}